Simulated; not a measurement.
{"formula": "CsNpOsO6", "space_group": "Imma", "property": "magnetic ordering temperature, exchange couplings and magnons", "method": {"name": "r²SCAN linear response, with a classical Monte Carlo", "program": "The DFT code and UppASD 6.0.2", "known_error": "On insulators it came within a fifth of the measured ordering temperature for 10 of 16 in our first test, but within a quarter for only 3 of 11 in a second, where it gave 0.5 to 5 times the measured one."}, "notes": ["These values belong to the calculated collinear order, which may well not be the real one, and another order would have others.", "The spins are turned slightly, with all the electrons free to relax, and the energy is mapped on E = −Σ J e·e over pairs of unit vectors, so a positive J favours parallel spins.", "The response is on a k-mesh of 125 points, with 192 empty bands and a smearing of 0.05 eV.", "The Curie–Weiss temperature is much rougher than an ordering temperature, and can have the wrong sign where couplings compete.", "The remaining notes are on the crystal's structure and ground state.", "A partly filled 5f shell has several states in r²SCAN, and a calculation can end in one that is up to 0.1 eV per atom above the lowest, with another gap and another ranking of the magnetic orders.", "The ground state's moments on neptunium are the spins alone, without the orbital moments that spin–orbit coupling brings. The real moments on neptunium, and their order, may be quite different, or they may vanish.", "r²SCAN puts the filled 5f levels of neptunium too high and the empty ones too low, so the real gap may be much wider than r²SCAN's, as it was by 1.5 to 2 eV in our tests of three dioxides.", "The ground state's two gaps alone don't show whether spin–orbit coupling has inverted the bands.", "With spin–orbit coupling a gap in r²SCAN is usually too narrow, unless the bands are inverted, so it needn't be nearer the real one than the gap without.", "The magnetic orders were compared without spin–orbit coupling, which is strong on Os, and can change which is lowest.", "r²SCAN can choose the wrong magnetic order, or give one to a crystal that really has none."], "caution": "Some of these results are doubtful; see the notes after them.", "structure": {"cell": {"a": 7.284, "b": 7.768, "c": 10.551}, "sites": [["Cs", "4e", 0, 0.25, 0.6105], ["Np", "4a", 0, 0, 0], ["Os", "4c", 0.25, 0.25, 0.25], ["O", "4e", 0, 0.25, 0.2945], ["O", "4e", 0, 0.25, 0.9238], ["O", "16j", 0.2037, 0.0722, 0.1238]], "relaxed_in": "r²SCAN", "starting_structure": "a calculated one from the Alexandria database"}, "values": {"neel_temperature_K": null}, "ground_state": {"method": "r²SCAN", "program": "dft", "energy_above_hull_meV_per_atom": 0, "magnetic_order": "antiferromagnetic"}, "notes_on_the_results": {"notes": ["Because of the f moments of Np, none of the figures below is given as a value.", "In this calculation it is an insulator, with a gap of 0.50 eV. That is judged on a k-mesh, between whose points so narrow a gap may close. Its spins are Np 1.08 and Os 2.04 μB, with what they induce around them. Spin–orbit coupling is left out, and the functional describes the f moments of Np badly, so what follows may be far from the truth.", "The chief couplings in meV, each with the first atom's number of such neighbours and how their spins lie: Os–Os −70.0 (2 at 3.64 Å, opposed), +11.0 (2 at 7.28 Å, parallel), −2.7 (2 at 7.77 Å, parallel); Np–Os +8.9 (4 at 3.75 Å, half opposed); Np–Np −2.1 (2 at 3.88 Å, opposed). They are chosen by strength, number and nearness, and the strongest left out is Os–Os −4.8 (2 at 10.93 Å, opposed).", "All of one atom's couplings add up to: Np +6.31, Os +165 meV. In such a sum each counts as positive where it favours this order. The model fades them out between 7 and 14 Å, and each sum is of the faded ones, though the chief couplings are given whole. In the model, parallel spins lie 57 meV per spin above this order, with the structure held.", "Cooled in UppASD, the model ends in a spiral or canted state, 1.5 meV per spin below this order. That gain is 3.3% of the cooled state's energy. In that state the Np–Os pairs at 3.75 Å that are opposed in this order have a mean cosine of 0.00, and the Np–Os pairs at 3.75 Å that are parallel in this order have a mean cosine of 0.00.", "In a classical Monte Carlo (UppASD) the cooled state orders at 107 K, against 655 K in mean field. That state isn't the collinear order that was calculated. Couplings from small turns may not hold so far from the calculated order, so they suggest only that turning some spins would lower it. In one direction its order has next to no stiffness, since its layers or chains are hardly coupled or since couplings cancel, and a lone layer or chain of such spins never quite orders. So the Monte Carlo's figure is only an estimate: the temperature at which the order spreads across the finite sample that was simulated, or across one of its layers. Whether and where the real crystal orders would depend on its anisotropy and on quantum fluctuations, which are left out. The Curie–Weiss temperature is −279 K for these classical spins.", "With the same couplings, quantum spins that all had one S would have mean-field and Curie–Weiss temperatures (S + 1)/S times as large as these classical ones. But the model's moments differ in size, and if the real spins do too, no such factor holds.", "The remaining notes are on the crystal's structure and ground state.", "In its magnetic order, a distortion shifts atoms by up to 0.01 Å, which is averaged out in the structure that is given."]}, "run_times": {"this_property": ["r²SCAN single point (18 atoms, 48 k-points, spin-polarised, light settings): 20 s on 16 vCPUs (AMD EPYC).", "r²SCAN single point with exchange couplings (18 atoms, 5×5×5 k-mesh, spin-polarised): 31 min on 16 vCPUs (Intel Xeon).", "UppASD, classical Heisenberg Monte Carlo temperature scan with the model's ground state (4 spins and 324 couplings per cell, supercells of some thousands of spins): 26 s on 16 vCPUs (Intel Xeon).", "Together these used 8.4 vCPU-hours."]}}